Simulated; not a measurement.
{"formula": "La3EuZr4O14", "space_group": "R-3m", "property": "effective masses", "method": {"name": "r²SCAN without spin–orbit coupling or phonons, as the bare bands' conductivity masses, averaged over each edge's carriers at 300 K", "program": "The DFT code and BoltzTraP2 26.3.1"}, "notes": ["A carrier's mass is the harmonic mean over directions.", "The distance to the next band is the least at one k-point, among the states within 0.1 eV of the edge.", "A density-of-states mass is that of one band with both spins which would hold as many carriers.", "Spin–orbit coupling on its heavy atoms can change the masses markedly.", "The moments are held in their order, which a real crystal may have lost at 300 K. Another order, even of nearly the same energy, can halve or double a heavy mass.", "Values are capped at 50 mₑ. A heavier mass is only rough, and the interpolation's noise can make it far too light.", "Coordinates of k are in the reciprocal axes of the conventional cell.", "The remaining notes are on the crystal's structure and ground state.", "r²SCAN puts Eu's filled 4f levels too high, which narrows the gap of a compound of divalent Eu or closes it, and its volume can be 5% too small. It also binds trivalent Eu too weakly, by about 0.6 eV for each Eu atom beyond its usual error, in our test against measurement.", "Beside the open 4f shell of trivalent Ce, Eu or Yb, the gap in r²SCAN usually opens at the 4f levels, and was 4 to 8 times too narrow in our tests on five oxides.", "r²SCAN can choose the wrong magnetic order, or give one to a crystal that really has none."], "caution": "Some of these results are doubtful; see the notes after them.", "structure": {"cell": {"a": 7.615, "c": 18.628}, "sites": [["La", "9d", 0.5, 0, 0.5], ["Eu", "3a", 0, 0, 0], ["Zr", "3b", 0, 0, 0.5], ["Zr", "9e", 0.5, 0, 0], ["O", "6c", 0, 0, 0.1211], ["O", "18h", 0.1384, 0.8616, 0.4442], ["O", "18h", 0.139, 0.861, 0.6938]], "relaxed_in": "r²SCAN", "starting_structure": "a guess, made by putting other elements into another crystal's structure, and relaxing or resizing it with learned potentials"}, "values": {"electron_mass_mₑ": 19, "electron_masses_by_direction_mₑ": {"in the ab plane": 13, "along c": "over 50"}, "electron_density_of_states_mass_mₑ": 7.1, "effective_density_of_conduction_states_at_300_K_per_cm3": 4.8e+20, "conduction_bottom_at": "zone-boundary point k = (0, 0, 1.5)", "distance_to_the_next_conduction_band_of_its_spin_eV": 3.42, "distance_to_the_conduction_bottom_of_the_other_spin_eV": 3.47, "hole_mass_mₑ": 8.1, "hole_masses_by_direction_mₑ": {"in the ab plane": 7.8, "along c": 8.9}, "hole_density_of_states_mass_mₑ": 7.3, "effective_density_of_valence_states_at_300_K_per_cm3": 5e+20, "valence_top_at": "zone-boundary point k = (0, 0.5, 1)", "distance_to_the_next_valence_band_of_its_spin_eV": 0.08, "distance_to_the_valence_top_of_the_other_spin_eV": 0.22}, "ground_state": {"method": "r²SCAN", "program": "dft", "energy_above_hull_meV_per_atom": 1, "magnetic_order": "ferromagnetic", "kind_of_order_is_decided_in_this_method": false}, "notes_on_the_results": {"notes": ["Electrons, whose edge lies at the zone-boundary point k = (0, 0, 1.5): 12.7 mₑ in the ab plane and 250 along c, with a harmonic mean of 18.6. Their density-of-states mass, that of one band with both spins which would hold as many carriers as all their valleys do, is 7.14 mₑ. At the edge's own wavevector, the next band of its spin lies 3.80 eV higher. Among the states within 0.1 eV of the edge, that vertical distance falls to about 3.42 eV. The other spin's edge lies about 3.47 eV higher.", "The gap of these bands, 0.73 eV, is well under HSE06's, 3.02, so their edges may be other states than the real ones, or have other shapes.", "The remaining notes are on the crystal's structure and ground state.", "Its Eu has a moment of about 6 μB, which marks it as trivalent, or nearly so. The real trivalent ion has no moment in its ground state, since its orbital moment, which is left out here, cancels its spin. r²SCAN also puts its one empty majority-spin 4f level at or just above the Fermi level, which closes any real gap or makes it far too narrow.", "The magnetic order is undecided, since the lowest states are too close to rank with confidence. The spins lie 7.6 Å or more apart and hardly couple, so they would be paramagnetic at all but the lowest temperatures.", "The gap depends on the order: in r²SCAN and on the same k-points, another state, with opposed spins and no net moment, has a gap that is 0.07 eV wider."], "on_the_method": {"known_error": "We have no test on magnets or on bands as narrow as its electrons' and holes', whose masses depend strongly on the functional, and whose real carriers often hop as small polarons."}}, "run_times": {"this_property": ["r²SCAN single point with band energies, 5 runs (22 atoms, 128 k-points, spin-polarised): from 20 s (bands at 50 k-points) to 2.1 min (bands at 320 k-points) on 16 vCPUs, summing to 5.7 min.", "BoltzTraP2, band interpolation and Boltzmann transport (22 atoms, 10 bands, 200 irreducible k-points): 9 s on 4 vCPUs (Intel Xeon).", "Together these used 92 vCPU-minutes."]}}